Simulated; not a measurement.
{"formula": "MgTiO3", "space_group": "R-3", "property": "surface energy and band edges", "of": {"face": "(0 0 0 1)", "termination": "Mg, with 3 O at 0.91 Å beneath it as cut"}, "method": {"name": "r²SCAN on a slab, with HSE06 for the band edges that are marked so", "program": "dft", "known_error": "In our tests on ten faces, ionisation energies were on average 0.4 eV off in HSE06 and 0.8 in r²SCAN, and up to 1.1 and 1.7 too low (MgO), and seven faces' affinities 0.3 and 0.4 eV off on average, and up to 0.9 and 1.2; the surface energy is untested."}, "notes": ["The cut breaks 27.1 Mg–O (2.15 Å) bonds per nm², for the two new faces together.", "The slab is bare and stoichiometric. A learned potential (PET-OMat) chose its cut and starting positions, from which r²SCAN relaxed it, with its middle held. A reconstruction may have been missed.", "The remaining notes are on the crystal's structure and ground state.", "In a wide-gap oxide of Ti, V, Nb, Ta, Mo or W, the gap in r²SCAN is typically 0 to 15% below the measured edge of absorption, by our tests."], "structure": {"cell": {"a": 5.054, "c": 13.879}, "sites": [["Mg", "6c", 0, 0, 0.1454], ["Ti", "6c", 0, 0, 0.356], ["O", "18f", 0.0177, 0.3717, 0.92]], "relaxed_in": "r²SCAN", "starting_structure": "a measured one from the Crystallography Open Database", "slab": {"atoms": 50, "thickness_A": 23.1, "surface_cell": {"a": 5.05, "b": 5.05, "gamma": 120.0}}}, "values": {"surface_energy_J_per_m2": 1.21, "ionisation_energy_eV": 6.06, "electron_affinity_eV": 2.0, "ionisation_energy_hse06_eV": 6.81, "electron_affinity_hse06_eV": 1.5, "gap_at_face_eV": 4.06, "tensile_surface_stress_averaged_over_directions_N_per_m": -2.5, "outer_atoms_move_out_from_slab_middle_A": {"Mg": -0.62}}, "ground_state": {"method": "r²SCAN", "program": "dft", "energy_above_hull_meV_per_atom": 0, "magnetic_order": "none"}, "run_times": {"this_property": ["The learned potential PET-OMat, first guess at the structure, which DFT may not use (10 atoms): 10 s on 4 vCPUs (Intel Xeon).", "The learned potential PET-OMat, screening and relaxations of candidate slabs, 3 runs (at most 128 atoms): from 41 s (1 face) to 4.3 min (14 faces) on 16 vCPUs, summing to 6.0 min.", "r²SCAN relaxation in a fixed cell, 6 runs (cell with vacuum): from 15 s (30 atoms, 16 k-points, 5 steps) to 2.9 min (60 atoms, 12 k-points, 6 steps) on 16 vCPUs, summing to 5.4 min.", "r²SCAN single point, 5 runs (cell with vacuum): from 7 s (30 atoms, 16 k-points) to 28 s (40 atoms, 12 k-points) on 16 vCPUs (AMD EPYC), summing to 75 s.", "r²SCAN single point, 7 runs: from 3 s (10 atoms, 108 k-points) to 16 s (40 atoms, 6 k-points, cell with vacuum) on 4 vCPUs, summing to 55 s.", "r²SCAN single point with band energies, 3 runs (cell with vacuum): from 14 s (50 atoms, 16 k-points, bands at 14 k-points) to 47 s (60 atoms, 12 k-points, bands at 29 k-points) on 16 vCPUs (AMD EPYC), summing to 1.7 min.", "r²SCAN single point with band energies (10 atoms, 4×4×4 k-mesh, bands at 1 k-point): 2 s on 4 vCPUs (AMD EPYC).", "HSE06 single point with band energies (10 atoms, 4×4×4 k-mesh, bands at 4 k-points): 13 s on 16 vCPUs (Intel Xeon).", "HSE06 single point, 3 runs (cell with vacuum): from 28 s (30 atoms, 9 k-points) to 2.5 min (40 atoms, 6 k-points) on 16 vCPUs (AMD EPYC), summing to 4.4 min.", "Together these used 5.1 vCPU-hours.", "These runs were for 3 cuts of its faces together."]}}